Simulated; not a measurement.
{"formula": "MgMoN2", "space_group": "P6_3/mmc", "property": "core-level binding energy in X-ray photoemission", "of": {"line": "Mg 2p3/2"}, "method": {"name": "HSE06 without the valence electrons' spin–orbit coupling, with a core electron taken out of one atom in a supercell of 72 atoms, and the valence electrons relaxed (ΔSCF)", "program": "dft", "known_error": "In our tests without moments, this calculation in HSE06 missed 25 measured lines of B to Ti by 0.45 eV on average, mostly on the low side."}, "notes": ["The hole leaves the supercell charged. The DFT code adds 0.18 eV for its periodic images, with the electrons' permittivity of 6.3 to 13.6 that it gives in r²SCAN.", "Counted from the valence band's top, an energy tells as much of that top as of the atom's charge, and a spectrum that is counted from the Fermi level would lie higher.", "The energies are the calculation's own, with no measured line to set their scale. In the supercell, the DFT code's search for a lower state of the electrons was off. Satellites, vibrations and surfaces are left out."], "structure": {"cell": {"a": 2.909, "c": 10.527}, "sites": [["Mg", "2a", 0, 0, 0], ["Mo", "2c", "1/3", "2/3", 0.25], ["N", "4f", "1/3", "2/3", 0.6275]], "relaxed_in": "r²SCAN", "starting_structure": "a measured one from the Crystallography Open Database"}, "values": {"binding_energy_from_the_valence_band_top_eV": 49.68, "counted_from": "the valence band's top"}, "ground_state": {"method": "r²SCAN", "program": "dft", "energy_above_hull_meV_per_atom": 0, "magnetic_order": "none"}, "notes_on_the_results": {"notes": ["The same calculation in plain r²SCAN gives 51.40 eV. Part of that difference is the core's own, and alike in all of the element's crystals.", "The remaining notes are on the crystal's structure and ground state.", "At its size, the gap in r²SCAN is typically 20 to 40% too narrow, by our tests, and can be under half the real one."]}, "run_times": {"this_property": ["HSE06 single point (8 atoms, 162 k-points): 10 s on 16 vCPUs (AMD EPYC).", "r²SCAN DFPT permittivity and Born charges with their ground state (8 atoms, 576 k-points, 576-point k-mesh for the field's response in a reduced basis): 43 s on 16 vCPUs (AMD EPYC).", "pydefect, image-charge correction: 2 s on 4 vCPUs (AMD EPYC).", "HSE06 ΔSCF core-level binding energy from a ground state and a spin-polarised core-hole run (72 atoms, 18 k-points): 6.3 min on 32 vCPUs (AMD EPYC).", "r²SCAN single point (8 atoms, 162 k-points): 2 s on 4 vCPUs (AMD EPYC).", "r²SCAN ΔSCF core-level binding energy from a ground state and a spin-polarised core-hole run (72 atoms, 18 k-points): 32 s on 16 vCPUs (AMD EPYC).", "Together these used 3.8 vCPU-hours."]}}